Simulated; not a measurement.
{"formula": "GdPdGe", "space_group": "Pmmn", "property": "relaxed structure and formation energy", "method": {"name": "r²SCAN", "program": "dft", "known_error": "On alloys and other crystals with few anions or none in our tests, it missed measured formation enthalpies by 0.05 eV per atom and volumes by 1.5% on average. Its competing phases and elements may have used any of our builds. Put on one zero, their energies agreed within 0.13 meV per atom in nine of ten, but about one magnetic run in fifty ended in another state."}, "notes": ["A learned potential took the relaxation's first steps, and DFT finished it. No distortion of lower symmetry was looked for, except any that an order of spins or orbitals brings, so the crystal may be unstable against one.", "The hull is built from a list of measured and predicted phases of these elements, in the same method. Most of those were relaxed by a learned potential and then loosely by DFT, which in a few left the potential's cell as it was.", "In our tests the cohesive energies of 22 transition metals missed by 0.4 eV per atom on average, and a compound carries its elements' errors in proportion.", "The states at the Fermi level are averaged over about 0.1 eV.", "A label such as Gd1 counts that element's sites, in the structure's order.", "r²SCAN can choose the wrong magnetic order in a metal."], "caution": "Some of these results are doubtful; see the notes after them.", "structure": {"origin_choice": 2, "cell": {"a": 4.422, "b": 14.172, "c": 7.597}, "sites": [["Gd", "2a", 0.25, 0.25, 0.2029], ["Gd", "2b", 0.25, 0.75, 0.2105], ["Gd", "4e", 0.25, 0.0019, 0.2852], ["Pd", "4e", 0.25, 0.1411, 0.5759], ["Pd", "4e", 0.25, 0.5961, 0.9181], ["Ge", "4e", 0.25, 0.1058, 0.9079], ["Ge", "4e", 0.25, 0.6542, 0.5902]], "relaxed_in": "r²SCAN", "before_relaxation": {"source": "a calculated one from the Open Quantum Materials Database", "space_group": "Pmmn", "origin_choice": 2, "cell": {"a": 4.443, "b": 14.185, "c": 7.641}, "sites": [["Gd", "2a", 0.25, 0.25, 0.2034], ["Gd", "2b", 0.25, 0.75, 0.2102], ["Gd", "4e", 0.25, 0.0017, 0.2869], ["Pd", "4e", 0.25, 0.1417, 0.5772], ["Pd", "4e", 0.25, 0.5959, 0.918], ["Ge", "4e", 0.25, 0.1052, 0.9088], ["Ge", "4e", 0.25, 0.6538, 0.5901]]}}, "values": {"formation_energy_eV_per_atom": -1.002, "energy_above_hull_meV_per_atom": 0, "cohesive_energy_eV_per_atom": 5.0, "band_gap_eV": 0.0, "states_at_fermi_level_per_eV_per_atom": 0.31, "unenhanced_sommerfeld_coefficient_mJ_per_K2_per_mol_of_atoms": 0.74, "density_g_per_cm3": 9.38, "volume_Å3_per_atom": 19.84, "magnetic_order": "antiferromagnetic", "kind_of_order_is_decided_in_this_method": false, "net_moment_μB_per_formula_unit": 0.0, "dimensions_of_bonding": 3, "is_polar": false, "nearest_neighbours_Å": {"Pd–Ge": 2.55, "Gd–Pd": 2.96, "Gd–Ge": 3.03}, "neighbours": {"Gd1": "6 Ge at 3.03 Å, 6 Pd (2 at 3.23 and 4 at 3.24 Å) and 2 Gd at 3.57 Å", "Gd2": "6 Pd (2 at 3.11 and 4 at 3.15 Å), 6 Ge (4 at 3.14 and 2 at 3.19 Å) and 2 Gd at 3.62 Å", "Gd3": "6 Pd at 2.96 to 3.18 Å, 6 Ge at 3.06 to 3.23 Å and 2 Gd at 3.57 and 3.62 Å", "Pd1": "3 Ge (2 at 2.55 and 1 at 2.57 Å), 6 Gd at 2.96 to 3.23 Å and 1 Pd at 3.09 Å", "Pd2": "4 Ge (2 at 2.58, 1 at 2.62 and 1 at 2.86 Å) and 6 Gd at 3.01 to 3.24 Å", "Ge1": "4 Pd (1 at 2.57, 2 at 2.58 and 1 at 2.86 Å) and 6 Gd at 3.03 to 3.22 Å", "Ge2": "3 Pd (2 at 2.55 and 1 at 2.62 Å), 1 Ge at 2.71 Å and 6 Gd at 3.03 to 3.23 Å"}, "lowest_mixture_of_other_formulas": [{"formula": "Gd2PdGe2", "space_group": "C2/m", "share_of_atoms": 0.556, "formation_energy_eV_per_atom": -0.971, "structure_is_from": "OQMD"}, {"formula": "GdPd2Ge", "space_group": "Pnma", "share_of_atoms": 0.444, "formation_energy_eV_per_atom": -0.9, "structure_is_by_analogy": true}], "energy_above_that_mixture_meV_per_atom": -63}, "notes_on_the_results": {"notes": ["The formation energy is relative to ferromagnetic hcp Gd, fcc Pd (ferromagnetic in r²SCAN, unlike the real metal; the moments lower that metal by about 10 meV per Pd atom) and diamond Ge.", "Another structure of this formula, one built by analogy with a form of TbPdGe, in space group Imm2, lies 7 meV per atom above the crystal.", "The relaxed crystal is itself among the listed phases, one built by analogy with a form of DyPdGe.", "The magnetic order is undecided, since the lowest states are too close to rank with confidence."]}, "run_times": {"relaxation_and_ground_state": ["The learned potential PET-OMat, first guess at the structure, which DFT may not use (24 atoms): 11 s on 4 vCPUs (AMD EPYC).", "r²SCAN single point (24 atoms, 24 k-points, spin-polarised): 55 s on 4 vCPUs (AMD EPYC).", "r²SCAN single point, 64 runs (spin-polarised): from 21 s (24 atoms, 96 k-points, light settings) to 1.8 min (24 atoms, 210 k-points) on 16 vCPUs (AMD EPYC), summing to 51 min.", "r²SCAN relaxation (24 atoms, 84 k-points, spin-polarised, 5 steps): 58 s on 16 vCPUs (AMD EPYC).", "r²SCAN single point with band energies (24 atoms, 210 k-points, bands at 126 k-points, spin-polarised): 3.5 min on 16 vCPUs (AMD EPYC).", "Together these used 15 vCPU-hours."]}}